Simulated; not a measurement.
{"formula": "Ti12NbSn3", "space_group": "Pmmm", "property": "Bader charges", "method": {"name": "r²SCAN, with Bader's analysis of the density", "program": "our DFT code", "known_error": "In our tests on over 100 crystals, our DFT code's and VASP's mean charges of an element differed by 0.01 e in the median, and by about 0.3 e at most, in perchlorates, where our DFT code's match a calculation with all the electrons."}, "notes": ["Sites are numbered by element in the order of the structure's list, and are given only where an element's atoms differ by 0.05 e or more.", "A Bader charge is not an oxidation state: in a salt it's usually smaller, and in an alloy it also counts how the atoms share the space.", "Our own script averages the atoms' charges, and gives any maximum of the density on a bond between two like atoms of a non-metal or metalloid to those atoms.", "Electrons between the atoms, as in an electride, count as an atom's unless the density has a maximum there.", "The values leave out spin–orbit coupling.", "The remaining notes are on the crystal's structure and ground state.", "r²SCAN can give a metal moments that are too large, or that the real one lacks, and can choose the wrong order."], "caution": "The crystal's structure or ground state is in some doubt; see the notes after the results.", "structure": {"cell": {"a": 5.246, "b": 5.28, "c": 10.382}, "sites": [["Ti", "2i", 0.2529, 0, 0], ["Ti", "2j", 0.2519, 0, 0.5], ["Ti", "2r", 0, 0.5, 0.1249], ["Ti", "2r", 0, 0.5, 0.3794], ["Ti", "4v", 0.5, 0.2498, 0.2411], ["Nb", "1f", 0.5, 0.5, 0], ["Sn", "1h", 0.5, 0.5, 0.5], ["Sn", "2q", 0, 0, 0.252]], "relaxed_in": "r²SCAN", "starting_structure": "a calculated one from the Alexandria database"}, "values": {"mean_charges_e": {"Ti": 0.59, "Nb": -1.66, "Sn": -1.8}, "charges_of_unlike_sites_e": {"Ti1": 0.58, "Ti2": 0.63, "Ti3": 0.6, "Ti4": 0.59, "Ti5": 0.57}, "mean_basin_volumes_Å3": {"Ti": 14.5, "Nb": 27.2, "Sn": 28.8}}, "ground_state": {"method": "r²SCAN", "program": "our DFT code", "energy_above_hull_meV_per_atom": 30, "magnetic_order": "ferrimagnetic", "kind_of_order_is_decided_in_this_method": false}, "notes_on_the_results": {"notes": ["The remaining notes are on the crystal's structure and ground state.", "The magnetic order is undecided, since the lowest states are too close to rank with confidence."]}, "run_times": {"this_property": ["Our DFT code, r²SCAN single point with Bader charges (16 atoms, 320 k-points, spin-polarised): 65 s on 16 vCPUs (AMD EPYC)."]}}